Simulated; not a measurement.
{"formula": "SrMg3SiN4", "space_group": "I4_1/a", "property": "point defect", "of": {"defect": "Mg vacancy", "site": ["Mg", "16f", 0.0213, 0.4104, 0.5604]}, "method": {"name": "HSE06 supercell at one k-point, with the atoms held where r²SCAN left them after a search in PBEsol, and corrected for its size", "program": "VASP 6.6.1, with our DFT code for the band gap and the permittivities, and pydefect 0.10.1 for the correction", "known_error": "This sort of defect wasn't checked systematically, but donors' levels deeper than 0.1 eV were 0.3 eV from measured ones on average, and anion vacancies' 0.5 eV; it binds localised holes less deeply than our study in r²SCAN, by up to 2 eV in the widest gaps."}, "notes": ["At a charge of 0 or above, the vacancy's holes can bond the anions around it in many ways. So further starting structures brought those anions together, or moved one towards the empty site. The most promising new structures, if any, were also relaxed in r²SCAN, and count where it finds them clearly lower. A still lower one isn't ruled out.", "Only the nearest neighbours are listed, so longer bonds may be left out.", "The remaining notes are on the crystal's structure and ground state.", "The gap in r²SCAN is typically 20 to 30% too narrow, by our tests."], "caution": "Some of these results are doubtful; see the notes after them.", "values": {"host_band_gap_eV": 3.76, "stable_charges": null, "transition_levels": [{"charges": "+4/+2", "above_valence_band_eV": null, "below_conduction_band_eV": null}, {"charges": "+2/+1", "above_valence_band_eV": null, "below_conduction_band_eV": null}, {"charges": "+1/-1", "above_valence_band_eV": null, "below_conduction_band_eV": null}, {"charges": "-1/-2", "above_valence_band_eV": 0.98, "below_conduction_band_eV": 2.78}]}, "structure": {"origin_choice": 2, "cell": {"a": 11.519, "c": 13.543}, "sites": [["Sr", "16f", 0.2393, 0.0113, 0.3248], ["Mg", "16f", 0.0032, 0.3898, 0.8204], ["Mg", "16f", 0.0213, 0.4104, 0.5604], ["Mg", "16f", 0.0264, 0.4044, 0.0621], ["Si", "16f", 0.0358, 0.427, 0.3064], ["N", "16f", 0.0436, 0.096, 0.4171], ["N", "16f", 0.0531, 0.0767, 0.2001], ["N", "16f", 0.0804, 0.0749, 0.6856], ["N", "16f", 0.0934, 0.086, 0.9485]], "relaxed_in": "r²SCAN", "starting_structure": "a measured one from the Crystallography Open Database"}, "ground_state": {"method": "r²SCAN", "program": "our DFT code", "energy_above_hull_meV_per_atom": 0, "magnetic_order": "none"}, "notes_on_the_results": {"notes": ["Charges from +4 to −2 were calculated, in a supercell of 72 atoms whose images lie 10.6 Å apart. There, at one mean-value k-point, away from Γ, VASP relaxed 55 defect structures with PBEsol, and then, with r²SCAN, the best at each charge that the defect held. A relaxation stops, often at its first step in the second functional, once it is predicted to gain under 4 meV more in the first or 8 meV in the second, and that gain is counted. One that runs out of steps may have up to 50 meV left. The size correction (after Kumagai and Oba) uses a static permittivity of 16.7 to 17.1 by axis. Of three sites it is on the one that is lowest at a charge of −2, by 0.40 and 0.67 eV in PBEsol. Its other charges were started only there, and on another site its levels may differ.", "VASP then ran HSE06 on eight of the defect's structures and on the perfect cell, with the atoms held. Those are the states that were stable in r²SCAN or might become so, and the hybrid hasn't tested any other charge. The valence-band top is the perfect cell's highest level, moved by r²SCAN's step from its k-point to the true top, and the gap of 3.8 eV is HSE06's by our DFT code.", "As the Fermi level rises through the gap, the defect's charge seems to go from +4 to +2, then +1, then −1, then −2. (+4/+2) isn't settled, and came out 0.70 eV above the valence-band top and 3.06 eV below the conduction-band bottom. It takes more than one electron at once, but there the charge +3 lies 0.07 eV higher, so near that a negative U isn't shown. (+2/+1) isn't settled, and came out 0.80 eV above the valence-band top and 2.96 eV below the conduction-band bottom. (+1/−1) isn't settled: at a charge of 0, a further hole may well be held like the one before it, but this method can't show by how much. Whatever that state's energy, the charges +1 and −1 cross 0.86 eV above the valence-band top and 2.90 eV below the conduction-band bottom, so the acceptor level is at least that deep. The charge of +1 may not be stable at all, since the state at a charge of 0 may lie lower. (−1/−2) lies 0.98 eV above the valence-band top and 2.78 eV below the conduction-band bottom.", "Counting from the valence-band top, the study from r²SCAN's energies, in the same gap, has (+4/+3) at 0.64 eV; (+3/+2) at 0.69 eV; (+2/−1) unsettled at 0.78 eV; (−1/−2) at 1.23 eV. That study's energy at a charge of −1 isn't plain r²SCAN's, whose self-interaction tends to spread a carrier. The trapped hole's energy is taken from its orbital, as calculated in the same structure without that carrier. Not all of that study's levels are settled.", "At a charge of −2, its 4 nearest N (at first 2.00 to 2.18 Å away) move by 0.1 to 0.3 Å outwards. At a charge of −1, with one unpaired electron and 57% of the atoms' spin on one N, its 4 nearest N (at first 2.00 to 2.18 Å away) move about 0.15 Å outwards. At a charge of +1, with one unpaired electron and 87% of the atoms' spin on two N, one N atom nearby moves 2.2 Å, into the empty site, and then has 1 N at 1.39 Å. At a charge of +2, one N atom nearby moves 2.2 Å, into the empty site, and then has 1 N at 1.31 Å. At a charge of +4, one N atom nearby moves 1.9 Å, into the empty site, and then has 1 N at 1.29 Å, while one other N atom moves 1.7 Å towards the site, and 3 atoms have between them formed 2 N–N bonds of 1.29 to 1.40 Å.", "At a charge of +2, HSE06 leaves a force of 2.2 eV/Å, net of any in the perfect cell, on an atom, so that state might gain up to some tenths of an eV by relaxing. With self-interaction taken out, the study in r²SCAN traps a hole 1.23 eV from the valence-band top, at a charge of −1. Methods can differ by half an eV or more on such a carrier, even on one structure.", "These further numbers aren't settled. By HSE06's own states, at +4, +3, +2, +1, 0, −1 and −2, (0/−1) lies 0.06 eV inside the valence band. The energy of so spread a hole depends on the cell. At its one k-point, the perfect crystal's highest filled level lies 0.12 eV below the valence-band top, and the hole gains up to 0.15 eV by exchange with itself.", "The study in r²SCAN has these doubts, which the hybrid hasn't tested. With the Fermi level at the valence-band top, Si on Mg's site and a distant vacancy of Si together cost 1.1 eV less, so there this vacancy may turn into such a pair.", "HSE06 often makes so wide a gap too narrow, by a few tenths of an eV or, in the widest, by over 2 eV, so levels may lie further from one edge or both than is given, and one just inside the true gap may be missed."]}, "run_times": {"this_property": ["Our DFT code, r²SCAN single point (72 atoms, 16 k-points): 28 s on 4 vCPUs (Intel Xeon 6975P-C).", "Our DFT code, HSE06 single point with band energies (72 atoms, 2×2×2 k-mesh, bands at 2 k-points): 3.5 min on 32 vCPUs (AMD EPYC).", "Our DFT code, r²SCAN single point with band energies (72 atoms, 3×3×3 k-mesh, bands at 4 k-points): 13 s on 16 vCPUs (AMD EPYC).", "Our DFT code, r²SCAN DFPT Γ-point phonons, permittivity and Born charges with their ground state (72 atoms, 16 k-points, further k-points of its own for the field's response): 5.7 min on 16 vCPUs (AMD EPYC).", "pydefect, finite-size charge corrections, 67 runs: 2 to 4 s each on 4 vCPUs, summing to 2.8 min.", "Its runs, timed or not, include those on the perfect crystal, and the semilocal search for the defect's structures."]}}